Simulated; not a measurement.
{"formula": "PrCrO4", "space_group": "I4_1/amd", "property": "Bader charges", "method": {"name": "r²SCAN+U (U = 1 eV on Cr), with Bader's analysis of the density", "program": "our DFT code", "known_error": "In our tests on ten compounds of lanthanides with 4f in the core, our DFT code's charge on the lanthanide was 0.03 to 0.08 e higher than VASP's, and no other element's differed by more."}, "notes": ["A Bader charge is not an oxidation state: in a salt it's usually smaller, and in an alloy it also counts how the atoms share the space.", "Our own script averages the atoms' charges, and gives any maximum of the density on a bond between two like atoms of a non-metal or metalloid to those atoms.", "The remaining notes are on the crystal's structure and ground state.", "Pr is calculated as trivalent, with its 4f electrons held in the core, so their moment and levels are left out. Its PAW file is pslibrary's, regenerated with an added f projector that was set by agreement with VASP.", "Pr's filled 4f level can really lie above the anions' bands, and narrow the gap greatly.", "r²SCAN+U can choose the wrong magnetic order, or give one to a crystal that really has none."], "values": {"mean_charges_e": {"Pr": 2.31, "Cr": 2.12, "O": -1.11}, "mean_basin_volumes_Å3": {"Pr": 16.5, "Cr": 7.7, "O": 15.9}}, "structure": {"origin_choice": 2, "cell": {"a": 7.38, "c": 6.451}, "sites": [["Pr", "4a", 0, 0.75, 0.125], ["Cr", "4b", 0, 0.25, 0.375], ["O", "16h", 0, 0.074, 0.2056]], "relaxed_in": "r²SCAN+U (U = 1 eV on Cr)", "starting_structure": "a measured one from the Crystallography Open Database"}, "ground_state": {"method": "r²SCAN+U", "program": "our DFT code", "energy_above_hull_meV_per_atom": 1, "magnetic_order_without_4f_moments": "antiferromagnetic"}, "notes_on_the_results": {"notes": ["The remaining notes are on the crystal's structure and ground state.", "In our tests on oxides of tetravalent or pentavalent Cr, so narrow a gap in r²SCAN with a U was typically a quarter of HSE06's. So it may be several times too narrow, though the only one that we could set against measurement was too wide."]}, "run_times": {"this_property": ["Our DFT code, r²SCAN+U single point with Bader charges (12 atoms, 6×6×6 k-mesh, spin-polarised): 50 s on 4 vCPUs (AMD EPYC)."]}}